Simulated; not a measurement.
{"formula": "SrCoZnP", "space_group": "P4/nmm", "property": "electric field gradients and quadrupole couplings", "method": {"name": "r²SCAN+rVV10", "program": "dft", "known_error": "In our tests on 74 crystals, none a known magnet or with a U, 83 quadrupole couplings lay typically 10% from the measured ones, but small ones can be far off, and in four salts with nearly degenerate d orbitals Fe's Mössbauer splittings were mostly 1.6 to 3 times too large."}, "notes": ["The gradients are for atoms at rest. Vzz is the tensor's principal value of largest size. A coupling is the size of eQVzz/h, for the isotope's tabulated quadrupole moment Q (Stone, IAEA, INDC(NDS)-0833, 2021).", "The gradients are those of the magnetic state, whose order, uneven filling of the orbitals or slight distortion can give a site a gradient or an asymmetry that the structure's symmetry forbids. Where it makes a site's atoms differ, the largest is given. An NQR line leaves out the hyperfine field of that order, which would split it.", "The remaining notes are on the crystal's structure and ground state.", "r²SCAN puts the magnetic metals Cr, Fe and Co too low in energy beside many of their compounds, so one that has been made can seem unstable, most of all where that element is among its competing phases.", "r²SCAN+rVV10 can give a metal moments that are too large, or that the real one lacks, and can choose the wrong order."], "caution": "Some of these results are doubtful; see the notes after them.", "structure": {"origin_choice": 2, "cell": {"a": 3.767, "c": 11.125}, "sites": [["Sr", "2c", 0.25, 0.25, 0.2434], ["Co", "2a", 0.75, 0.25, 0], ["Zn", "2b", 0.75, 0.25, 0.5], ["P", "2c", 0.25, 0.25, 0.8978]], "relaxed_in": "r²SCAN+rVV10", "starting_structure": "a calculated one from the Alexandria database"}, "values": {"sites": {"Sr": {"Vzz_1e21_V_per_m2": -6.16, "asymmetry": 0.0, "isotope": "87Sr", "quadrupole_coupling_size_MHz": 45.4, "highest_NQR_line_MHz": 7.57}, "Co": {"Vzz_1e21_V_per_m2": -1.54, "asymmetry": 0.0, "Vzz_axis": "along c", "isotope": "59Co", "quadrupole_coupling_size_MHz": 15.7, "highest_NQR_line_MHz": 3.36}, "Zn": {"Vzz_1e21_V_per_m2": 2.47, "asymmetry": 0.0, "isotope": "67Zn", "quadrupole_coupling_size_MHz": 7.28, "highest_NQR_line_MHz": 2.18}, "P": {"Vzz_1e21_V_per_m2": 0.07, "asymmetry": 0.0}}}, "ground_state": {"method": "r²SCAN+rVV10", "program": "dft", "energy_above_hull_meV_per_atom": 142, "magnetic_order": "ferromagnetic", "kind_of_order_is_decided_in_this_method": false}, "notes_on_the_results": {"notes": ["By Löwdin's projections, Co's d orbitals hold 7.99 electrons, and dxy + dx²−y² − (dxz + dyz)/2 − dz² is −0.18, with z along the axis of Vzz. These counts move charge from anions to cations, so they compare only between sites with like neighbours, and to about 0.03 electron. A positive imbalance makes Vzz more positive, but uneven p orbitals, which aren't counted, often outweigh it.", "At Sr, Zn and P, a coarser mesh of k-points may change the gradient by up to a quarter, or by 0.04 × 10²¹ V/m² where it is small.", "The remaining notes are on the crystal's structure and ground state.", "The magnetic order is undecided, since the lowest states are too close to rank with confidence."]}, "run_times": {"this_property": ["r²SCAN+rVV10 single point with electric field gradients, 2 runs (8 atoms, spin-polarised): 35 s (1,152 k-points) and 38 s (2,420 k-points) on 16 vCPUs (AMD EPYC).", "r²SCAN+rVV10 single point (8 atoms, 1,024 k-points, spin-polarised): 31 s on 16 vCPUs (AMD EPYC).", "Together these used 28 vCPU-minutes."]}}